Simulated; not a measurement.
{"material": "amorphous Ge₃₅As₃₁Te₃₄", "nominal_atomic_percent": {"As": 31.0, "Ge": 35.0, "Te": 34.0}, "how_its_cells_were_made": "A learned potential (a NEP) cooled 6 melts of about 100 atoms (starting temperature 1200 K) at 0.7 K/ps, under 0.3 GPa, and another, PET-MAD, annealed them. VASP, in r²SCAN+rVV10 without spin, then relaxed each glass's atoms and volume at 0 K. The melts were cooled under a load, which was chosen to bring six trial glasses near their measured densities. So fast a quench leaves more disorder than a real glass has, and the composition may really crystallise or unmix.", "cell": "Number 3 of 6. One cell's values scatter about the glass's.", "atoms_in_the_cell": {"As": 30, "Ge": 34, "Te": 33}, "structure": {"method": "A learned potential's quench, last relaxed in r²SCAN+rVV10 by our DFT code.", "cubic_cell_side_angstrom": 14.084, "positions_angstrom": {"As": [[2.24, 13.88, 7.45], [7.39, 8.57, 7.2], [9.11, 12.21, 8.68], [0.26, 12.77, 8.48], [6.02, 5.66, 4.96], [5.81, 10.45, 13.94], [6.78, 11.71, 5.13], [12.62, 5.37, 7.61], [3.47, 10.6, 13.03], [11.46, 7.45, 11.17], [5.46, 12.44, 7.06], [3.25, 3.63, 9.66], [9.83, 7.69, 9.34], [13.39, 2.33, 8.96], [3.17, 11.72, 6.41], [11.46, 9.29, 8.3], [10.86, 11.7, 10.32], [2.09, 3.12, 13.49], [5.6, 3.63, 8.85], [9.94, 10.71, 6.84], [8.81, 5.4, 6.33], [2.32, 9.74, 1.03], [5.11, 9.62, 2.05], [5.32, 7.38, 7.86], [4.66, 9.25, 9.36], [1.76, 8.01, 7.6], [14.04, 6.54, 13.36], [14.04, 0.34, 10.27], [3.52, 2.46, 1.29], [9.34, 10.91, 12.08]], "Ge": [[4.21, 8.56, 11.73], [11.71, 13.9, 11.12], [12.59, 13.09, 13.48], [1.58, 12.07, 1.52], [4.95, 4.02, 6.45], [8.9, 3.15, 5.17], [2.69, 10.2, 8.28], [5.63, 11.9, 2.9], [11.78, 4.48, 2.57], [10.39, 9.5, 0.03], [10.27, 5.33, 8.24], [3.68, 6.07, 4.07], [6.67, 10.63, 8.67], [5.99, 0.77, 9.76], [6.93, 3.83, 3.45], [7.46, 12.86, 1.24], [3.56, 4.46, 11.96], [13.06, 5.99, 9.92], [10.81, 1.05, 2.64], [6.16, 1.59, 12.17], [0.09, 8.83, 0.35], [1.39, 5.13, 0.74], [11.69, 12.96, 1.76], [9.01, 3.14, 0.31], [8.02, 9.38, 10.6], [12.03, 6.21, 0.73], [6.32, 9.3, 5.14], [2.43, 2.68, 4.39], [2.64, 6.75, 12.29], [12.11, 7.59, 6.64], [5.24, 4.29, 1.39], [7.76, 12.68, 12.77], [10.07, 0.16, 7.6], [11.08, 1.59, 9.44]], "Te": [[6.71, 8.21, 12.75], [11.4, 12.75, 5.9], [3.63, 6.55, 0.83], [0.61, 8.03, 9.97], [10.07, 6.16, 12.98], [3.36, 13.17, 3.17], [0.15, 8.63, 5.55], [8.84, 0.9, 12.31], [9.42, 3.56, 9.96], [6.15, 4.18, 12.89], [12.69, 10.45, 12.83], [3.34, 1.09, 10.29], [13.63, 11.9, 3.14], [2.44, 4.82, 6.21], [7.88, 1.25, 6.7], [8.78, 5.24, 2.09], [6.53, 5.94, 9.69], [0.39, 4.82, 3.08], [1.04, 13.71, 13.62], [4.82, 0.5, 0.1], [12.32, 8.43, 2.19], [10.39, 6.87, 4.78], [11.41, 2.26, 4.95], [3.73, 8.69, 4.9], [11.72, 2.53, 0.6], [1.78, 11.58, 10.28], [13.65, 3.8, 11.17], [8.13, 1.19, 2.31], [5.64, 12.49, 11.2], [9.63, 11.32, 2.08], [4.78, 1.61, 5.44], [7.37, 8.5, 2.84], [0.71, 0.96, 5.6]]}}, "density": {"method": "The volume that VASP's r²SCAN+rVV10 gave after the learned potential's quench.", "known_error": "It was about 4% under the measured density in 32 chalcogenide glasses and films.", "g_per_cm3": 5.31}, "thermal_conductivity": {"method": "Calculated by the harmonic theory of Allen and Feldman, in r²SCAN+rVV10 without spin, by our plane-wave PAW DFT code. That relaxed the cell's atoms again at its volume, to 0.003 eV/Å, and found its force constants by perturbation theory, at 300 eV and Γ. They were interpolated to 4×4×4 wavevectors. The long-ranged forces of the Born charges are left out in this cell, where the filled and empty levels at that k-point, which may be a defect's, lie within 0.5 eV, and the levels there are smeared by 0.05 eV. A mode's diffusivity sums its couplings to the others by the heat flux, and we gave that sum's delta function a Gaussian's standard deviation of 0.4 meV, which is four spacings of the lower half of the modes. The modes have Bose–Einstein statistics, and the structure is frozen at every temperature. Anharmonicity, the long free paths of sound waves, any electrons' heat and a film's interfaces are left out.", "known_error": "It usually reads low, and it failed its check on changes. For about 35 chalcogenide glasses and films at room temperature, it gave a median of about 0.75 of the measured value, and 0.6 to 1.15 for eight in ten. Most bulk selenides read about 0.7, as did Ge₂Sb₂Te₅, the best-measured film, while one laboratory's films and two Te-rich glasses mostly read high. It followed the changes among bulk Ge–Ga–Se glasses, but among like tellurides it did worse than assuming none. Other temperatures are unchecked, and many such glasses soften or crystallise below 600 K.", "at_300_k_w_per_m_k": 0.176, "along_x_y_and_z_at_300_k_w_per_m_k": [0.175, 0.185, 0.167], "by_temperature_w_per_m_k": {"100 K": 0.16, "150 K": 0.169, "200 K": 0.173, "250 K": 0.175, "300 K": 0.176, "400 K": 0.177, "500 K": 0.177, "600 K": 0.178}}, "run_times": ["r²SCAN+rVV10 relaxation, perturbation theory and Allen–Feldman sums in our DFT code (97 atoms): 811 s on 16 vCPUs (AMD EPYC)."]}